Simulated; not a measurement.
{"formula": "C20H20MnN2O8", "space_group": "P-1", "property": "lattice thermal conductivity", "of": {"temperature_K": 300}, "method": {"name": "the phonons' Boltzmann equation with three-phonon, four-phonon and isotope scattering but none by spins, and wave-like tunnelling between branches, on forces from r²SCAN+rVV10", "program": "The DFT code, phono3py 4.13 and FourPhonon 1.3, with our own scripts for the force constants", "known_error": "In our tests near 300 K, some in PBEsol, crystals that were too anharmonic for this method or had imaginary modes came out at 0.3 to 4 times the measured value."}, "notes": ["The forces are those of the ferromagnetic state that was calculated, at 0 K. Heat that the spins carry is left out, and so is their scattering of phonons. That scattering would lower the lattice's part, above all where the spins are disordered. In our test at 300 K, MnF₂, MnO and MnTe, and NiO and Fe₂O₃ with a U, came out at 0.7 to 1.4 times their measured conductivities, but Cr₂O₃ at 3.4 times.", "An element's sites are numbered in the order in which the structure lists them.", "Wavevectors q are in the reciprocal axes of the conventional cell.", "The remaining notes are on the crystal's structure and ground state.", "Without a U, the gap in r²SCAN+rVV10 of a compound with moments on an open d shell can be several times too narrow.", "r²SCAN+rVV10 can choose the wrong magnetic order, or give one to a crystal that really has none."], "caution": "Some of these results are doubtful; see the notes after them.", "values": {"conductivity_W_per_m_K": null}, "structure": {"cell": {"a": 5.614, "b": 8.001, "c": 10.763, "alpha": 105.32, "beta": 96.96, "gamma": 98.8}, "sites": [["N", "2i", 0.0079, 0.2003, 0.1924], ["H", "2i", 0.1299, 0.7722, 0.3898], ["H", "2i", 0.1298, 0.9862, 0.6017], ["H", "2i", 0.2391, 0.5599, 0.2543], ["H", "2i", 0.265, 0.2445, 0.9419], ["H", "2i", 0.3107, 0.727, 0.8738], ["H", "2i", 0.3255, 0.5141, 0.6672], ["H", "2i", 0.3266, 0.1478, 0.2776], ["H", "2i", 0.3378, 0.3519, 0.4937], ["H", "2i", 0.3884, 0.5445, 0.117], ["H", "2i", 0.47, 0.1273, 0.9318], ["Mn", "1a", 0, 0, 0], ["C", "2i", 0.0026, 0.4382, 0.4359], ["C", "2i", 0.1302, 0.7159, 0.13], ["C", "2i", 0.1697, 0.706, 0.79], ["C", "2i", 0.1784, 0.5872, 0.6718], ["C", "2i", 0.1851, 0.2255, 0.2945], ["C", "2i", 0.1895, 0.3413, 0.4161], ["C", "2i", 0.2937, 0.8699, 0.4373], ["C", "2i", 0.292, 0.9909, 0.5565], ["C", "2i", 0.3229, 0.6354, 0.1945], ["C", "2i", 0.4957, 0.122, 0.6195], ["O", "2i", 0.0859, 0.3633, 0.8921], ["O", "2i", 0.209, 0.8574, 0.102], ["O", "2i", 0.3394, 0.1595, 0.9804], ["O", "2i", 0.4675, 0.2385, 0.7325]], "relaxed_in": "r²SCAN+rVV10", "starting_structure": "a measured one from the Crystallography Open Database"}, "ground_state": {"method": "r²SCAN+rVV10", "program": "dft", "energy_above_hull_meV_per_atom": 194, "magnetic_order": "ferromagnetic", "kind_of_order_is_decided_in_this_method": false}, "notes_on_the_results": {"notes": ["The conductivity isn't settled, since the calculation gives its phonons a mean width of 14.9% of their frequencies, which is too wide for the method, whose limit is 8%. That width may be the method's error, since the crystal has stiff bonds, with phonons up to 3505 cm⁻¹, and where such bonds swing, as in a molecular ion, this method can overstate four-phonon scattering. Without four-phonon scattering, whose calculated rates are unsure once they are so high, the mean width would be 3.0%. The fitted force constants give no imaginary phonon.", "Much of the heat would pass by tunnelling between modes, which this method overestimates in a crystal of weakly bound layers, chains or molecules. The solution itself came to 1.59 W/(m K), as a mean over directions. That and the figures below may be far off, and count as no values. In our tests, crystals that were too anharmonic mostly came out at 0.4 to 0.9 times their measured conductivities, but CuI at 4 times. The force constants were fitted to the forces in 142 randomly displaced supercells, with Born charges found by perturbation theory with PBEsol+U, on the crystal as relaxed in that, with a U of 3.9 eV on Mn.", "By direction, the solution came to 1.70 W/(m K) along a, 1.26 along b and 1.66 along c, and its principal values are 1.05, 1.67 and 2.05. The lowest lies 28° from b. The lowest isn't settled, since much of it is tunnelling between modes, which this method overestimates across weakly bound layers or chains.", "The heat capacity is 1.78 MJ/(m³ K). In displacements as large as classical thermal motion's, the cubic forces are 13% of the harmonic ones. The strongest bonds set that figure, which says little of a loosely held atom. Over all the modes, most of which carry little heat, the phonons' widths are on average 14.9% of their frequencies, and would be 3.0% without four-phonon scattering. Four-phonon collisions make 42% of the scattering of those that carry the heat.", "Half of the heat is carried by phonons below 39 cm⁻¹, and nine tenths below 174, in a spectrum that reaches 3505 and whose widest gap runs from 1660 to 3020. Half is carried by free paths of over 4.9 nm, in modes that hold 0.77% of the heat capacity. Half is carried by phonons that are faster than 2.3 km/s, and half by those that live longer than 1.8 ps. These medians follow whichever modes still carry the heat, so more scattering can raise them.", "By frequency, in steps of 25 cm⁻¹ from zero, the shares of the heat are 12, 47, 14, 7, 4, 4, 2, 4 and 2%, with 4% above 225. By branch, counted from the lowest at each wavevector, the first 6 carry 28, 24, 9, 8, 2 and 3%, and the other 147 together 25%.", "These are the 8 modes with the largest shares of the heat on this mesh of 75 wavevectors, each with its number of equivalent wavevectors, its frequency, speed and lifetime, and their joint share: branch 1 at q = (0, 0, 1/3), ×2, 23 cm⁻¹, 2.7 km/s, 7.3 ps, 6.9%; branch 2 at q = (0, 1/5, 0), ×2, 27 cm⁻¹, 3.5 km/s, 4.9 ps, 5.7%; branch 2 at q = (0, 1/5, −1/3), ×2, 31 cm⁻¹, 4.1 km/s, 2.7 ps, 5.6%; branch 1 at q = (0, 2/5, −1/3), ×2, 26 cm⁻¹, 4.7 km/s, 2.1 ps, 4.3%; branch 3 at q = (0, 1/5, 0), ×2, 39 cm⁻¹, 4.2 km/s, 2.5 ps, 4.1%; branch 1 at q = (1/5, 0, 0), ×2, 23 cm⁻¹, 1.9 km/s, 6.0 ps, 3.2%; branch 2 at q = (1/5, −1/5, 1/3), ×2, 41 cm⁻¹, 3.9 km/s, 1.8 ps, 2.9%; branch 2 at q = (0, 0, 1/3), ×2, 26 cm⁻¹, 2.3 km/s, 4.0 ps, 2.7%. The modes nearest Γ also stand for the longer waves that the mesh misses, so their shares, and those of the lowest frequencies, depend on the mesh. The four-phonon rates are sampled at random, so the lifetime and share of a mode that is scattered mostly that way can be far off.", "It would be 33% higher without four-phonon scattering, the same with one isotope of each element, and the same by relaxation times, which treat every collision as resisting the flow. Tunnelling between modes gives 77% of it, or 1.2 W/(m K), which is left out of the shares of the heat above. Our own correction for the longest sound waves, which phono3py's mesh samples poorly, gives 4% of the conductivity. In grains of 100 nm, whose walls scatter every phonon, it is 1.57 W/(m K), or 99% as much. That includes 1.2 W/(m K) of tunnelling, which was calculated again with the walls' scattering added to the modes' widths. Of the heat in those grains, tunnelling aside, half is carried below 41 cm⁻¹ and nine tenths below 179, and the lowest three branches carry 59%. Tunnelling isn't calculated again for the mean values without four-phonon scattering and with one isotope of each element, but is held at 1.2 W/(m K).", "By the fitted force constants, the lowest optical mode at Γ is 46 cm⁻¹, with 52% of its kinetic energy on C, 28% on O (13% on O1) and 10% on Mn; and the lowest mode of the waves that double the cell, at q = (0, 1/2, 1/2), is 25 cm⁻¹, with 44% of its kinetic energy on C, 21% on Mn and 20% on O. Under 40 cm⁻¹ the fit can be off by tens of cm⁻¹, and can hide a weak instability. A mode can be low because its atoms are heavy, so these shares needn't show which atom is held most loosely.", "At 300 K its phonons are strongly damped. Heat then also shifts their frequencies, which is left out, and can change the value by a third or more. The widths and the four-phonon share may be too high, and the conductivity too low, since the crystal has stiff bonds, with phonons up to 3505 cm⁻¹, and where such bonds swing, as in a molecular ion, this method can overstate four-phonon scattering. Hydrogen's zero-point motion is large, and its effect on the force constants is left out. In our test, r²SCAN gave LiH 1.5 times its measured conductivity, and NaH 3 times a pressed pellet's.", "In its harmonic spectrum, by frozen waves, a mode at Γ or on the zone's boundary is too soft, beside the calculation's noise, to be sure of its frequency or that it's real.", "The remaining notes are on the crystal's structure and ground state.", "Its volume ends 6% smaller than in the measured structure from which it began. The calculation leaves out thermal and zero-point expansion.", "The magnetic order is undecided, since the lowest states are too close to rank with confidence.", "The gap depends on the order: in r²SCAN+rVV10 and on the same k-points, another state, with opposed spins and no net moment, has a gap that is 0.07 eV wider."]}, "run_times": {"this_property": ["Drawing of randomly displaced supercells: 14 s on 4 vCPUs (AMD EPYC).", "r²SCAN+rVV10 single point, 146 runs (spin-polarised): from 14 s (153 atoms, 4 k-points) to 2.6 min (255 atoms, 6 k-points) on 16 vCPUs, summing to 2.1 h.", "PBEsol+U single point (51 atoms, 24 k-points, spin-polarised): 7 s on 16 vCPUs (AMD EPYC).", "PBEsol+U relaxation, 2 runs (51 atoms, spin-polarised): 27 s (24 k-points, 15 steps) and 2.1 min (84 k-points, 2 steps) on 16 vCPUs.", "PBEsol+U single point with band energies, 2 runs (51 atoms, 84 k-points, spin-polarised): 47 s (bands at 83 k-points) and 1.7 min (bands at 116 k-points) on 16 vCPUs.", "PBEsol+U DFPT permittivity and Born charges with their ground state (51 atoms, 60 k-points, further k-points of its own for the field's response, spin-polarised): 3.0 min on 16 vCPUs (AMD EPYC).", "phono3py and FourPhonon, phonon Boltzmann transport with three-phonon scattering and randomly sampled four-phonon processes, after a fit of force constants to given forces (51 atoms, 75 three-phonon q-points): 1.7 h on 16 vCPUs (Intel Xeon).", "Together these used 63 vCPU-hours."]}}